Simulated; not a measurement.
{"formula": "Co9S8", "space_group": "Fm-3m", "property": "band gap", "method": {"name": "HSE06, without phonons or spin–orbit coupling", "program": "dft", "known_error": "In our tests HSE06 left no gap in two magnets that are measured to have one of about 1 eV or more."}, "notes": ["The calculation keeps the crystal's symmetry, so it could miss a gap that needs orbitals or charges to order, or atoms to pair.", "The remaining notes are on the crystal's structure and ground state.", "r²SCAN puts the magnetic metals Cr, Fe and Co too low in energy beside many of their compounds, so this crystal's energy above the hull may be too high."], "caution": "Some of these results are doubtful; see the notes after them.", "values": {"band_gap_eV": 0.0, "sizes_of_the_largest_moments_within_atomic_spheres_μB": {"Co": 1.46}}, "measured": ["Measured: band gap 0 eV (metallic, no gap)."], "structure": {"cell": {"a": 9.724}, "sites": [["Co", "4a", 0, 0, 0], ["Co", "32f", 0.3738, 0.3738, 0.3738], ["S", "8c", 0.25, 0.25, 0.25], ["S", "24e", 0.2387, 0, 0]], "relaxed_in": "r²SCAN", "starting_structure": "a measured one from the Crystallography Open Database"}, "ground_state": {"method": "r²SCAN", "program": "dft", "energy_above_hull_meV_per_atom": 50, "band_gap_eV": 0.0, "magnetic_order": "antiferromagnetic", "kind_of_order_is_decided_in_this_method": false}, "notes_on_the_results": {"notes": ["HSE06's result is from a start with a U on the d or f orbitals (but none in the result), which ends 14 meV per atom below the usual start, with no atom moved.", "The moments change markedly in HSE06: one on Co is 1.46 μB, against 0.29 μB in r²SCAN.", "HSE06's run for the gap ends with other moments than the ground state's: the net moment per formula unit goes from 0.00 to 0.45 μB and the moment on one Co goes from 0.00 to 1.15 μB.", "The remaining notes are on the crystal's structure and ground state.", "Its volume ends 6% smaller than in the measured structure from which it began, which is beyond the usual error.", "An atom of Co has a shortest bond of 2.32 Å, against 2.48 in the starting structure. So it may have ended in a lower spin state than the real crystal's, and then the structure, moments and gap aren't the real one's.", "Learned potentials relaxed some other structures of this formula and put them higher, and DFT didn't calculate them, so one may still be lower.", "The magnetic order is undecided, since the lowest states are too close to rank with confidence. DFT often gives a metal weak moments that the real one lacks, so this one's may not be real."]}, "run_times": {"this_property": ["HSE06 single point with band energies, 2 runs (17 atoms, 75 k-points, bands at 6 k-points, spin-polarised): 14 to 25 min each on 16 vCPUs (AMD EPYC).", "PBEsol+U single point, 3 runs (17 atoms, 16 k-points, spin-polarised): 30 s to 4.1 min each on 4 vCPUs (AMD EPYC), summing to 5.9 min.", "PBEsol+U search for the lowest filling of the orbitals (17 atoms, 16 k-points, spin-polarised, light settings): 1.9 min on 4 vCPUs (AMD EPYC).", "PBEsol+U single point, 5 runs (17 atoms, 16 k-points, spin-polarised): 9 to 21 s each on 4 vCPUs (AMD EPYC), summing to 76 s.", "HSE06 single point (17 atoms, 75 k-points, spin-polarised): 11 min on 16 vCPUs (AMD EPYC).", "Together these used 14 vCPU-hours."]}}